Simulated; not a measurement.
{"formula": "CdSiAs2", "space_group": "I-42d", "property": "point defect", "of": {"defect": "In on Cd's site"}, "method": {"name": "HSE06 supercell at one k-point, with the atoms held where r²SCAN left them after a search in PBEsol, and corrected for its size", "program": "VASP 6.6.1, with our DFT code for the band gap and the permittivities, and pydefect 0.10.1 for the correction", "known_error": "Twenty donors' levels were 0.13 eV from measured ones on average, but the eight deeper than 0.1 eV were 0.3 off and the worst 1.2."}, "notes": ["Charges from +1 to −1 were calculated, in a supercell of 48 atoms whose images lie 10.8 Å apart. There, at one mean-value k-point, away from Γ, VASP relaxed ten defect structures with PBEsol, and then, with r²SCAN, the best at each charge that the defect held. A relaxation stops, often at its first step in the second functional, once it is predicted to gain under 4 meV more in the first or 8 meV in the second, and that gain is counted. One that runs out of steps may have up to 50 meV left. The size correction (after Kumagai and Oba) uses a static permittivity of 13.5 to 14.1 by axis.", "A DX centre isn't ruled out, since the search has missed that deep state of charge −1 in other such donors. Only the nearest neighbours are listed, so longer bonds may be left out.", "A shallow level's depth isn't the hybrid's own, since the model takes its mass and permittivity from the study in r²SCAN."], "structure": {"cell": {"a": 5.918, "c": 10.937}, "sites": [["Cd", "4a", 0, 0, 0], ["Si", "4b", 0, 0, 0.5], ["As", "8d", 0.2905, 0.25, 0.125]], "relaxed_in": "r²SCAN", "starting_structure": "a calculated one from the Materials Project"}, "values": {"host_band_gap_eV": 1.43, "stable_charges": [1, 0], "further_charges_may_be_stable": true, "transition_levels": [{"charges": "+1/0", "above_valence_band_eV": 1.43, "below_conduction_band_eV": 0.0, "kind": "shallow donor"}]}, "ground_state": {"method": "r²SCAN", "program": "our DFT code", "energy_above_hull_meV_per_atom": 0, "magnetic_order": "none"}, "notes_on_the_results": {"notes": ["VASP then ran HSE06 on two of the defect's structures and on the perfect cell, with the atoms held. Those are the states that were stable in r²SCAN or might become so, and the hybrid hasn't tested any other charge. The valence-band top is the perfect cell's highest level, moved by r²SCAN's step from its k-point to the true top, and the gap of 1.4 eV is HSE06's by our DFT code.", "As the Fermi level rises through the gap, the defect's charge goes from +1 to 0. (+1/0) is shallow: no deeper state of its electron was found, and a hydrogen-like model with a calculated band mass of 0.096 free-electron masses binds it by under 0.01 eV. No negative state was found to be stable in the gap.", "Counting from the valence-band top, the study from r²SCAN's energies, in the same gap, has (+1/0) shallow, under 0.01 eV from the conduction-band bottom by a hydrogen-like model.", "At a charge of +1, it has 4 As at 2.65 Å, where Cd had 4 As at 2.65 Å.", "The remaining notes are on the crystal's structure and ground state.", "At its size, the gap in r²SCAN is typically 20 to 40% too narrow, by our tests, and can be under half the real one."]}, "run_times": {"this_property": ["Our DFT code, r²SCAN single point (8 atoms, 75 k-points): 4 s on 4 vCPUs (AMD EPYC).", "Our DFT code, HSE06 single point with band energies (8 atoms, 75 k-points, bands at 4 k-points): 55 s on 16 vCPUs (Intel Xeon).", "Our DFT code, r²SCAN single point with band energies (8 atoms, 5×5×5 k-mesh, bands at 4 k-points): 9 s on 4 vCPUs (AMD EPYC).", "Our DFT code, r²SCAN DFPT Γ-point phonons, permittivity and Born charges with their ground state (8 atoms, 147 k-points, 147-point k-mesh for the density and further k-points of its own for the field's response): 3.1 min on 4 vCPUs (Intel Xeon 6975P-C).", "pydefect, finite-size charge corrections, 10 runs: 2 to 3 s each on 4 vCPUs (Intel Xeon), summing to 21 s.", "Its runs, timed or not, include those on the perfect crystal, and the semilocal search for the defect's structures."]}}